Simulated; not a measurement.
{"formula": "K2Cu(SO4)Cl2", "space_group": "Pnma", "property": "magnetic ground state among collinear orders", "method": {"name": "r²SCAN", "program": "dft", "known_error": "On insulators without a U in our tests, it told rightly whether a magnet has a net moment or is an antiferromagnet in 124 of 135, missed measured ordered moments by 0.4 μB on average, and gave an order to 9 of 22 that really have none. Its competing phases and elements may have used any of our builds. Put on one zero, their energies agreed within 0.13 meV per atom in nine of ten, but about one magnetic run in fifty ended in another state."}, "notes": ["The moments are spins alone, and a site's is that within a sphere whose radius is about 0.4 of its atom's shortest bond.", "A label such as Cl1 counts that element's sites, in the structure's order."], "caution": "Some of these results are doubtful; see the notes after them.", "structure": {"cell": {"a": 7.739, "b": 6.073, "c": 16.37}, "sites": [["K", "4c", 0.1173, 0.25, 0.2138], ["K", "4c", 0.1187, 0.25, 0.5949], ["Cu", "4c", 0.1199, 0.25, 0.9607], ["S", "4c", 0.1294, 0.25, 0.8017], ["Cl", "4c", 0.3389, 0.25, 0.0509], ["Cl", "4c", 0.3982, 0.25, 0.4521], ["O", "4c", 0.2758, 0.25, 0.8626], ["O", "4c", 0.4734, 0.25, 0.6425], ["O", "8d", 0.1325, 0.0516, 0.7511]], "relaxed_in": "r²SCAN", "starting_structure": "a measured one from the Crystallography Open Database"}, "values": {"magnetic_order": "ferromagnetic", "kind_of_order_is_decided_in_this_method": false, "net_moment_μB_per_formula_unit": 1.0, "magnetisation_T": 0.061, "site_moments_μB": {"Cu": 0.62, "Cl1": 0.07, "Cl2": 0.07, "O1": 0.07, "O2": 0.07}, "list_of_orders": [{"order": "spins opposed in all of the Cu–Cu pairs at 3.78 Å, none at 6.74 Å and half at 7.91 Å", "energy_meV_per_magnetic_atom": -0.6}, {"order": "spins opposed in half of the Cu–Cu pairs at 3.78 Å, half at 6.74 Å and half at 7.91 Å", "energy_meV_per_magnetic_atom": -0.6}, {"order": "spins opposed in none of the Cu–Cu pairs at 3.78 Å, all at 6.74 Å and half at 7.91 Å", "energy_meV_per_magnetic_atom": -0.5}, {"order": "spins opposed in all of the Cu–Cu pairs at 3.78 Å, all at 6.74 Å and all at 7.91 Å", "energy_meV_per_magnetic_atom": -0.1}, {"order": "parallel spins", "energy_meV_per_magnetic_atom": 0}]}, "ground_state": {"method": "r²SCAN", "program": "dft", "energy_above_hull_meV_per_atom": 0}, "notes_on_the_results": {"notes": ["By their coarse meshes of k-points, the list's energies can be several meV off.", "The lowest orders that were compared lie within 1 meV per magnetic atom of each other, so in this method the crystal would order only below about 10 K, if at all, unless other pairs of spins couple more strongly.", "The magnetic order is undecided, since the lowest states are too close to rank with confidence. One of them has opposed spins and no net moment, and the values are for another.", "No state is clearly lower than this one, of those found from 12 collinear starts. The list's distances and energies, per Cu, are from rougher runs with fewer k-points, on the structure relaxed from parallel spins. With the full k-points, and relaxed only where that promised a gain, the best other state lies 0.6 meV per Cu lower. That is so slight that parallel spins are shown by convention. The gap depends on the order: in r²SCAN and on the same k-points, another state, with opposed spins and no net moment, has a gap that is 0.09 eV wider. In the rougher runs, an opposed order at −0.6 meV per Cu has a gap in r²SCAN that is 0.15 eV wider than parallel spins'. The list leaves out further states, from −0.1 up.", "Without a U, the gap in r²SCAN of a compound with moments on an open d shell can be several times too narrow."]}}